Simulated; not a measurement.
{"formula": "Cs3MnH6", "space_group": "Fm-3m", "property": "optical response and colour of a metal", "method": {"name": "r²SCAN", "program": "dft", "known_error": "In our tests on 21 metals, its reflectance near 633 nm missed the measured one by 4 percentage points in the median, but by 19 to 28 in copper, TiN and AuAl₂, and in an earlier test by 38 in VN."}, "notes": ["The spectrum is that of independent particles, without local fields or spin–orbit coupling. The free electrons' damping isn't calculated, but taken as 0.1 eV. The transitions between bands are smeared by 0.1 eV, and their lifetimes, which would smooth peaks and dips, are left out.", "A reflectance is a flat surface's at normal incidence, and the colour is that of its mirror reflection in daylight. They and ε are means over polarisations. The film is free-standing and has that mean ε, and the sunlight is AM1.5G. The sphere is far smaller than the wavelength, and a value for a range is a mean over photon energy.", "These are the figures of the magnetic order that is given, and can change much with that order. The plasma energy and colour can be far off if the moments are false.", "The lowest plasmon is taken as the first energy at which ε₁ rises through zero with an ε₂ under 2, or under 5 if that zero is sharp. The strongest peak of energy loss can lie far higher.", "The remaining notes are on the crystal's structure and ground state.", "r²SCAN can give a metal moments that are too large, or that the real one lacks, and can choose the wrong order."], "values": {"unscreened_plasma_energy_of_free_electrons_eV": 1.79, "lowest_plasmon_eV": 1.2, "interband_onset_eV": null, "width_of_clear_window_above_plasmon_eV": 2.35, "reflectance_percent": {"450 nm": 10, "550 nm": 7, "633 nm": 6, "650 nm": 6}, "permittivity_at_633_nm": {"ε1": 2.7, "ε2": 0.37}, "interband_ε2": {"0.5 eV": 11, "0.75 eV": 0.99, "1 eV": 0.0, "1.25 eV": 0.01, "1.5 eV": 0.11, "2 eV": 0.38, "3 eV": 0.39, "5 eV": 2.2}, "colour_CIELAB": {"L*": 32, "a*": -1, "b*": -8, "C*": 8}, "sunlight_absorbed_by_an_opaque_piece_percent": 77, "daylight_through_a_10_nm_film_percent": 95, "absorption_of_a_small_sphere_in_water_um2_per_um3": {"400 to 700 nm": 2.8, "700 to 1350 nm": 6.7}, "mean_interband_ε2_from_800_to_2500_nm": 1.6}, "structure": {"cell": {"a": 9.29}, "sites": [["Cs", "4a", 0, 0, 0], ["Cs", "8c", 0.25, 0.25, 0.25], ["Mn", "4b", 0.5, 0.5, 0.5], ["H", "24e", 0.3106, 0, 0]], "relaxed_in": "r²SCAN", "starting_structure": "a calculated one from the Alexandria database"}, "ground_state": {"method": "r²SCAN", "program": "dft", "energy_above_hull_meV_per_atom": 49, "magnetic_order": "ferromagnetic"}, "notes_on_the_results": {"notes": ["With the transitions between bands, the lowest plasmon lies at 1.20 eV, where the mean ε₁ rises through zero and ε₂, with the free electrons' part, is 0.19.", "Up to 8 eV, the mean ε₂ of the transitions between bands has 5 peaks, of which the lowest in energy and the most prominent are 0.90 at 2.8 eV, 3.5 at 4.1 eV, 3.7 at 5.2 eV and 2.9 at 7.7 eV. It is already over 1 at 0.3 eV, the lowest energy that is looked at, so no onset is given. But it falls under 1 higher up. Counting only energies below 5 eV, it stays there longest from 0.75 eV, and that stretch ends at 3.55 eV. It stays under 1 from the plasmon up to 3.55 eV, which is a clear window of 2.35 eV.", "Between 0.5 and 5 eV, a small sphere of it in water absorbs with its most prominent peak at 0.90 eV, where its cross-section for each volume is 218 μm² per μm³ and ε is −3.6 + 0.44i. The sphere's plasmon needs ε₁ near −3.5 and a small ε₂."]}, "run_times": {"this_property": ["r²SCAN single point with independent-particle optics (10 atoms, 432 k-points, 90 bands, k·p interpolation between the k-points, spin-polarised): 77 s on 4 vCPUs (Intel Xeon)."]}}